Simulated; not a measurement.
{"material": "amorphous Mg₀.₉P₀.₁O₁.₁₅ on Si", "family": "amorphous insulators on silicon, germanium and other cubic channels", "design": {"channel": "Si", "host": "Mg", "guest": "P", "share": 0.1, "nitrogen": 0}, "what": "one cell of amorphous Mg₀.₉P₀.₁O₁.₁₅", "formula": "Mg54O69P6", "method": "Quenched from the melt with the learned potential PET-MAD, which also gave the vibrations, and relaxed with its cell in r²SCAN (our DFT code). The gap with vibrations is from one snapshot, so its difference from the gap at rest is noisy. A gap is at Γ. It passes over one filled level for every 20 anions, and up to as many empty ones that are spread over fewer than ten atoms. The optical permittivity is from r²SCAN in VASP.", "check_against_measurements": {"summary": "This method failed its check, against internal photoemission from one group on 12 channels and photoemission from seven groups on silicon. Between channels, a change in the insulator's conduction edge over the channel's valence edge was 0.68 eV off (root mean square), where 0.5 was allowed and predicting no change gives 0.70. A change of insulator was 0.69 eV off for electrons, against 0.64, and 0.87 for holes, against 0.92. Without silica, both were about twice as far off as predicting no change. Against internal photoemission, the conduction edges of insulators other than silica lay 0.5 eV too low on silicon, on average, and 0.5 eV too high on germanium. Barriers for holes were 0.7 eV too high on average, and Al₂O₃'s and HfO₂'s on silicon 0.9 to 2.3 eV too high. Nine of the alloy channels weren't compared, SiGe among them. The channel's gap, which the barrier for electrons subtracts, is unchecked, as are the density, the permittivity and the bonds.", "properties": {}}, "caveats": ["By our own rule, a cell is partly crystallised if its cations' strongest Bragg peak is over half a perfect crystal's. Glassy ones have 0.15 to 0.4 of it, and some lie between.", "The hybrid's gaps of these glasses can miss those of real films by about 2 eV either way. Silica's is 9.9 eV against a measured 8.9 (Afanas'ev and Stesmans, 2000)."], "quench_ps": 14.4, "partly_crystallised": false, "density_g_cm3": 2.836, "optical_permittivity_zz": 2.712, "gap_ev": {"r2scan": 3.808, "hse06": 4.813, "dielectric_dependent_pbe0": 6.69, "dielectric_dependent_pbe0_with_vibrations": 6.556}, "cations": {"Mg": {"anions_around": 4.593, "median_bond_angstrom": 2.015}, "P": {"anions_around": 4.0, "median_bond_angstrom": 1.539}}, "largest_force_left_ev_angstrom": 0.015, "structure_from_learned_potential": {"lattice_angstrom": [[11.546, 0.0, 0.0], [0.0, 11.546, 0.0], [0.0, 0.0, 11.546]], "sites_fractional": [["O", 0.263, 0.9643, 0.9484], ["Mg", 0.7751, 0.2396, 0.3494], ["Mg", 0.9341, 0.0952, 0.0139], ["O", 0.0837, 0.5503, 0.9792], ["O", 0.016, 0.1489, 0.3457], ["Mg", 0.4889, 0.644, 0.0215], ["Mg", 0.9959, 0.9763, 0.2819], ["Mg", 0.2319, 0.9189, 0.5728], ["O", 0.9387, 0.7234, 0.4679], ["O", 0.4288, 0.8518, 0.0617], ["P", 0.3124, 0.675, 0.4869], ["Mg", 0.5782, 0.4481, 0.1514], ["P", 0.6638, 0.4546, 0.4356], ["O", 0.2452, 0.789, 0.4658], ["O", 0.489, 0.5956, 0.1837], ["O", 0.626, 0.4217, 0.5613], ["O", 0.7316, 0.0463, 0.7803], ["Mg", 0.2296, 0.4042, 0.5024], ["Mg", 0.3231, 0.5667, 0.2222], ["O", 0.9665, 0.6159, 0.7353], ["Mg", 0.4365, 0.9157, 0.8972], ["O", 0.62, 0.293, 0.777], ["O", 0.9611, 0.0859, 0.8437], ["O", 0.9285, 0.4009, 0.9641], ["O", 0.2327, 0.5214, 0.7634], ["Mg", 0.7411, 0.9251, 0.287], ["P", 0.3054, 0.3341, 0.2675], ["O", 0.8668, 0.9692, 0.3987], ["P", 0.0564, 0.4207, 0.9957], ["Mg", 0.9455, 0.3027, 0.5835], ["O", 0.1384, 0.3476, 0.9214], ["O", 0.5504, 0.0373, 0.9506], ["O", 0.3575, 0.0209, 0.5018], ["Mg", 0.3267, 0.148, 0.8585], ["P", 0.083, 0.1199, 0.4559], ["O", 0.9716, 0.6031, 0.2829], ["Mg", 0.1877, 0.8911, 0.8111], ["O", 0.6047, 0.9674, 0.5421], ["O", 0.3751, 0.3287, 0.8505], ["Mg", 0.3856, 0.5008, 0.8514], ["Mg", 0.5265, 0.9802, 0.3848], ["O", 0.6371, 0.727, 0.9999], ["Mg", 0.055, 0.647, 0.1271], ["Mg", 0.1925, 0.6266, 0.8798], ["O", 0.1236, 0.7727, 0.9102], ["O", 0.3544, 0.6718, 0.913], ["O", 0.4129, 0.6856, 0.5749], ["Mg", 0.4602, 0.9753, 0.6353], ["Mg", 0.2185, 0.3472, 0.7483], ["Mg", 0.9678, 0.9019, 0.5264], ["O", 0.2259, 0.9684, 0.2155], ["Mg", 0.6547, 0.1108, 0.0708], ["Mg", 0.8596, 0.7, 0.6225], ["Mg", 0.0714, 0.0955, 0.7228], ["O", 0.0402, 0.8047, 0.2971], ["Mg", 0.3772, 0.0181, 0.108], ["O", 0.5187, 0.5714, 0.7636], ["O", 0.6947, 0.6913, 0.649], ["Mg", 0.9605, 0.7215, 0.8862], ["O", 0.8602, 0.3277, 0.7279], ["O", 0.8336, 0.8409, 0.8896], ["O", 0.1078, 0.9877, 0.4474], ["O", 0.5855, 0.8417, 0.2977], ["Mg", 0.2993, 0.0854, 0.3352], ["O", 0.6307, 0.3626, 0.3446], ["Mg", 0.7486, 0.0564, 0.4927], ["O", 0.3441, 0.1705, 0.0262], ["Mg", 0.8789, 0.9548, 0.7761], ["Mg", 0.2118, 0.813, 0.2866], ["O", 0.0718, 0.1619, 0.0775], ["Mg", 0.3131, 0.1664, 0.5943], ["Mg", 0.6578, 0.6864, 0.8208], ["O", 0.5613, 0.8406, 0.7892], ["O", 0.5858, 0.2679, 0.1208], ["Mg", 0.8548, 0.4779, 0.2668], ["O", 0.347, 0.3897, 0.1514], ["O", 0.4455, 0.1229, 0.722], ["O", 0.7497, 0.5482, 0.8698], ["O", 0.7431, 0.4858, 0.1383], ["O", 0.5998, 0.5709, 0.4219], ["O", 0.2248, 0.5828, 0.5236], ["O", 0.8749, 0.3108, 0.2346], ["O", 0.6712, 0.1001, 0.3342], ["O", 0.0915, 0.9315, 0.6755], ["O", 0.1979, 0.1856, 0.4599], ["Mg", 0.273, 0.7903, 0.0259], ["Mg", 0.2065, 0.2572, 0.0587], ["O", 0.4002, 0.2797, 0.3396], ["Mg", 0.6164, 0.4494, 0.8523], ["Mg", 0.8266, 0.1914, 0.831], ["Mg", 0.8854, 0.4752, 0.8068], ["O", 0.3356, 0.8774, 0.7204], ["O", 0.0131, 0.1437, 0.5663], ["O", 0.2164, 0.2394, 0.2378], ["Mg", 0.1376, 0.0059, 0.0729], ["Mg", 0.8574, 0.8469, 0.0681], ["O", 0.8278, 0.7665, 0.2761], ["O", 0.9745, 0.9595, 0.112], ["O", 0.4479, 0.0619, 0.2564], ["O", 0.9124, 0.6888, 0.0488], ["O", 0.8474, 0.8733, 0.6351], ["P", 0.9388, 0.7237, 0.3337], ["O", 0.0813, 0.3978, 0.1242], ["Mg", 0.799, 0.3324, 0.0816], ["Mg", 0.5405, 0.2047, 0.2761], ["Mg", 0.4198, 0.7255, 0.7487], ["Mg", 0.4472, 0.3073, 0.0147], ["O", 0.7912, 0.1859, 0.9984], ["O", 0.0869, 0.3941, 0.5986], ["Mg", 0.5894, 0.1255, 0.8103], ["O", 0.7174, 0.946, 0.1057], ["Mg", 0.6791, 0.8634, 0.651], ["O", 0.2493, 0.4361, 0.3328], ["Mg", 0.5688, 0.5909, 0.5998], ["Mg", 0.4635, 0.3007, 0.7083], ["Mg", 0.5825, 0.8413, 0.1252], ["Mg", 0.1064, 0.5523, 0.6526], ["O", 0.5121, 0.4699, 0.9842], ["O", 0.2187, 0.6918, 0.1611], ["O", 0.2124, 0.172, 0.7368], ["O", 0.7958, 0.223, 0.5165], ["O", 0.3397, 0.3335, 0.6048], ["Mg", 0.0338, 0.2556, 0.2144], ["O", 0.3673, 0.6515, 0.3682], ["Mg", 0.7183, 0.3044, 0.6399], ["O", 0.7951, 0.4714, 0.4287], ["Mg", 0.5328, 0.6844, 0.3187], ["Mg", 0.7646, 0.6108, 0.0298], ["Mg", 0.68, 0.9191, 0.91]]}, "structure_after_r2scan": {"lattice_angstrom": [[11.759, 0.014, -0.122], [0.014, 11.362, 0.122], [-0.122, 0.122, 11.409]], "sites_fractional": [["O", 0.268, 0.9667, 0.9465], ["Mg", 0.7798, 0.2325, 0.3456], ["Mg", 0.9385, 0.1017, 0.015], ["O", 0.0717, 0.5555, 0.9574], ["O", 0.0154, 0.1592, 0.3437], ["Mg", 0.4878, 0.6489, 0.0229], ["Mg", 0.0018, 0.9789, 0.2833], ["Mg", 0.2286, 0.9209, 0.5726], ["O", 0.9472, 0.7249, 0.4762], ["O", 0.4286, 0.8414, 0.0664], ["P", 0.3105, 0.6763, 0.4837], ["Mg", 0.5821, 0.4479, 0.1524], ["P", 0.6635, 0.4539, 0.4353], ["O", 0.2432, 0.7922, 0.4662], ["O", 0.4879, 0.5915, 0.1848], ["O", 0.6231, 0.4173, 0.56], ["O", 0.7274, 0.0431, 0.7868], ["Mg", 0.222, 0.3997, 0.5021], ["Mg", 0.325, 0.5651, 0.2189], ["O", 0.9616, 0.6181, 0.7314], ["Mg", 0.4389, 0.9095, 0.8989], ["O", 0.617, 0.288, 0.7797], ["O", 0.9564, 0.0887, 0.8429], ["O", 0.9294, 0.3941, 0.9579], ["O", 0.2324, 0.5257, 0.7588], ["Mg", 0.751, 0.918, 0.2843], ["P", 0.3062, 0.3337, 0.2674], ["O", 0.8732, 0.9715, 0.3937], ["P", 0.0536, 0.4245, 0.9877], ["Mg", 0.9377, 0.3066, 0.5814], ["O", 0.1401, 0.3515, 0.9227], ["O", 0.5545, 0.0258, 0.9631], ["O", 0.3479, 0.0267, 0.5079], ["Mg", 0.3236, 0.1402, 0.8644], ["P", 0.0821, 0.1296, 0.4562], ["O", 0.9783, 0.5965, 0.2961], ["Mg", 0.1893, 0.8947, 0.8093], ["O", 0.601, 0.9724, 0.5408], ["O", 0.3729, 0.3282, 0.8536], ["Mg", 0.3863, 0.502, 0.8504], ["Mg", 0.5428, 0.9784, 0.3768], ["O", 0.6358, 0.7318, 0.9944], ["Mg", 0.0563, 0.6218, 0.1329], ["Mg", 0.1946, 0.6298, 0.876], ["O", 0.1258, 0.7764, 0.9099], ["O", 0.3543, 0.6721, 0.9108], ["O", 0.4131, 0.6845, 0.57], ["Mg", 0.4568, 0.9738, 0.6343], ["Mg", 0.2194, 0.3487, 0.7499], ["Mg", 0.9723, 0.9075, 0.5291], ["O", 0.2319, 0.9625, 0.2132], ["Mg", 0.6623, 0.1087, 0.0797], ["Mg", 0.8545, 0.7075, 0.6212], ["Mg", 0.0669, 0.0992, 0.7241], ["O", 0.0449, 0.804, 0.3015], ["Mg", 0.3788, 0.0126, 0.1123], ["O", 0.5181, 0.5698, 0.7608], ["O", 0.6934, 0.6946, 0.6474], ["Mg", 0.9673, 0.7136, 0.8906], ["O", 0.8517, 0.3284, 0.7243], ["O", 0.8382, 0.834, 0.8892], ["O", 0.1104, 0.9963, 0.4451], ["O", 0.5952, 0.8386, 0.2946], ["Mg", 0.301, 0.079, 0.3393], ["O", 0.6327, 0.3639, 0.3405], ["Mg", 0.7579, 0.0443, 0.4983], ["O", 0.3446, 0.1682, 0.0322], ["Mg", 0.8746, 0.956, 0.7769], ["Mg", 0.2119, 0.8042, 0.2838], ["O", 0.0751, 0.171, 0.0771], ["Mg", 0.3068, 0.1666, 0.6005], ["Mg", 0.6517, 0.6825, 0.8169], ["O", 0.5554, 0.8412, 0.7828], ["O", 0.5849, 0.2662, 0.1196], ["Mg", 0.8504, 0.4837, 0.2709], ["O", 0.3389, 0.3896, 0.1459], ["O", 0.4421, 0.1173, 0.7311], ["O", 0.7466, 0.5449, 0.8709], ["O", 0.7422, 0.4894, 0.1375], ["O", 0.6019, 0.5732, 0.42], ["O", 0.2257, 0.5816, 0.5186], ["O", 0.8775, 0.3162, 0.235], ["O", 0.6753, 0.095, 0.3221], ["O", 0.0884, 0.9329, 0.6734], ["O", 0.1919, 0.2, 0.4655], ["Mg", 0.2705, 0.7897, 0.0267], ["Mg", 0.213, 0.2615, 0.06], ["O", 0.4048, 0.2818, 0.3375], ["Mg", 0.6148, 0.4456, 0.855], ["Mg", 0.8203, 0.1922, 0.8331], ["Mg", 0.8784, 0.4774, 0.8006], ["O", 0.3303, 0.8739, 0.7184], ["O", 0.0098, 0.1468, 0.5648], ["O", 0.2183, 0.2374, 0.2408], ["Mg", 0.1421, 0.0113, 0.0729], ["Mg", 0.8712, 0.8448, 0.0707], ["O", 0.8362, 0.7606, 0.2804], ["O", 0.9827, 0.9622, 0.1117], ["O", 0.4474, 0.0597, 0.262], ["O", 0.9166, 0.6815, 0.0559], ["O", 0.8387, 0.8907, 0.6249], ["P", 0.9475, 0.7212, 0.3402], ["O", 0.0769, 0.4184, 0.122], ["Mg", 0.8031, 0.3387, 0.0793], ["Mg", 0.5407, 0.2048, 0.2755], ["Mg", 0.4159, 0.7236, 0.7437], ["Mg", 0.4463, 0.3067, 0.0172], ["O", 0.7926, 0.1874, 0.0034], ["O", 0.0808, 0.395, 0.5978], ["Mg", 0.5862, 0.1187, 0.8194], ["O", 0.7295, 0.9395, 0.105], ["Mg", 0.6743, 0.8683, 0.6546], ["O", 0.252, 0.4365, 0.3319], ["Mg", 0.5686, 0.5914, 0.5969], ["Mg", 0.4595, 0.2984, 0.7131], ["Mg", 0.5861, 0.8462, 0.1218], ["Mg", 0.1011, 0.5555, 0.6472], ["O", 0.5122, 0.471, 0.9844], ["O", 0.2139, 0.6836, 0.1563], ["O", 0.2091, 0.1693, 0.7423], ["O", 0.7916, 0.2159, 0.5161], ["O", 0.3361, 0.334, 0.6083], ["Mg", 0.0363, 0.2673, 0.2121], ["O", 0.3616, 0.6612, 0.3612], ["Mg", 0.7117, 0.2945, 0.6385], ["O", 0.7929, 0.4705, 0.4341], ["Mg", 0.5279, 0.6858, 0.3165], ["Mg", 0.7654, 0.6163, 0.0276], ["Mg", 0.6856, 0.9104, 0.9174]]}, "run_times": ["r²SCAN and HSE06 on the channel's crystal in our DFT code (8 atoms): 26 s on 16 vCPUs (Intel Xeon).", "melt, quench and vibrations of the glass with PET-MAD, 6 runs (129 atoms): 1,423 to 2,950 s each on 4 vCPUs (AMD EPYC, Intel Xeon).", "r²SCAN relaxation of the glass in our DFT code, 6 runs (129 atoms): 160 to 413 s each on 16 vCPUs (Intel Xeon).", "levels of the glass in our DFT code, once with HSE06 and twice with dielectric-dependent PBE0, 6 runs (129 atoms): 601 to 779 s each on 16 vCPUs (Intel Xeon).", "melt and quench of the insulator on the channel with PET-MAD, 10 runs (243 atoms): 564 to 1,978 s each on 16 vCPUs (AMD EPYC, Intel Xeon).", "r²SCAN relaxation of the stack in our DFT code, 10 runs (243 atoms): 98 to 463 s each on 16 vCPUs (AMD EPYC, Intel Xeon)."]}